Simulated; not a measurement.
{"formula": "YAsO4", "space_group": "I4_1/amd", "property": "relaxed structure and ground state", "method": {"name": "RPBE", "program": "dft", "in_general": "The crystal is relaxed with density functional theory in a plane-wave PAW code, using RPBE, a GGA functional, with spin. DFT starts from a learned potential's guess (PET-MAD or PET-OMat) where that lies near the starting structure, and from the starting structure too where the guess goes far. A few collinear magnetic orders are tried wherever a moment survives, and the relaxation keeps the starting symmetry unless such an order lowers it. All this is at 0 K, for perfectly ordered crystals, without zero-point energy, spin–orbit coupling, a Hubbard U or long-range dispersion forces."}, "structure": {"origin_choice": 2, "cell": {"a": 7.234, "c": 6.378}, "sites": [["Y", "4a", 0, 0.75, 0.125], ["As", "4b", 0, 0.25, 0.375], ["O", "16h", 0, 0.0704, 0.1985]], "relaxed_in": "RPBE", "starting_structure": "a calculated one from the Materials Project", "before_relaxation": {"space_group": "I4_1/amd", "origin_choice": 2, "cell": {"a": 7.068, "c": 6.311}, "sites": [["Y", "4a", 0, 0.75, 0.125], ["As", "4b", 0, 0.25, 0.375], ["O", "16h", 0, 0.0682, 0.2]]}}, "values": {"volume_Å3_per_atom": 13.91, "density_g_per_cm3": 4.53, "formation_energy_eV_per_atom": -2.212, "band_gap_eV": 3.81, "least_direct_gap_eV": 3.81, "magnetic_order": "none"}, "notes_on_the_results": {"notes": ["Relaxed YAsO₄: space group I4_1/amd, 12 atoms in the primitive cell, 13.91 Å³ per atom, 4.53 g/cm³", "Neighbours: Y has 8 O (4 at 2.36 and 4 at 2.44 Å). As has 4 O at 1.72 Å [AsO₄ tetrahedron, angles 98 to 115°]. O has 1 As at 1.72 Å and 2 Y at 2.36 and 2.44 Å. The shortest Y–Y distance is 3.95 Å.", "Formation energy: −2.212 eV per atom, from hcp Y (space group P6_3/mmc), grey As (space group R-3m) and O₂ molecules.", "Magnetism: no moments survive from a start with parallel spins.", "Band gap (RPBE): 3.81 eV, direct, at Γ. The valence bands are as high at a point near k = (0, 0, 0.23), to within 0.01 eV. Here k is in the reciprocal axes of the conventional cell."]}, "run_times": {"this_calculation": ["RPBE single point, 2 runs (12 atoms): 5 s (4×4×4 k-mesh, spin-polarised) and 5 s (6×6×6 k-mesh) on 4 vCPUs (AMD EPYC).", "RPBE relaxation (12 atoms, 4×4×4 k-mesh, 7 steps): 6 s on 4 vCPUs (AMD EPYC).", "RPBE single point with band energies, 2 runs (12 atoms, 4×4×4 k-mesh): 4 s (bands at 9 k-points) and 6 s (bands at 60 k-points) on 4 vCPUs (AMD EPYC).", "Together these used 1.7 vCPU-minutes."]}}